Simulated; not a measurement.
{"formula": "CaTiN2", "space_group": "Pmmn", "property": "electronic permittivity and Born charges", "method": {"name": "HSE06 perturbation theory, with the ions held, on the structure from r²SCAN", "program": "dft", "known_error": "In our tests of HSE06 on 19 crystals without moments, the electronic permittivity was typically 2% from the measured one, and at worst 35% too low."}, "notes": ["The structure's stability wasn't tested in HSE06."], "caution": "Some of these results are doubtful; see the notes after them.", "values": {"electronic_permittivity": null, "refractive_index": null, "principal_refractive_indices": null, "birefringence": null, "reflectance_below_the_gap": null, "electronic_polarisability_Å3_per_formula_unit": null, "electronic_permittivity_tensor": null, "born_charges_e": null}, "structure": {"origin_choice": 2, "cell": {"a": 3.633, "b": 3.905, "c": 7.53}, "sites": [["Ca", "2a", 0.25, 0.25, 0.1503], ["Ti", "2a", 0.25, 0.25, 0.5926], ["N", "2a", 0.25, 0.25, 0.8362], ["N", "2b", 0.25, 0.75, 0.5248]], "relaxed_in": "r²SCAN", "starting_structure": "a measured one from the Crystallography Open Database"}, "ground_state": {"method": "r²SCAN", "program": "dft", "energy_above_hull_meV_per_atom": 0, "magnetic_order": "none"}, "notes_on_the_results": {"notes": ["The numbers that follow are only as calculated, and are too unsure to count as results. The response to a field didn't converge with the k-points of our usual mesh, and no finer one was run.", "Electronic permittivity ε∞, with the ions held: 6.31 along a, 6.83 along b and 6.42 along c, with a mean of 6.52. Well below the gap and above the vibrations, the mean gives a refractive index of 2.554, and the birefringence is 0.101.", "Born charges in e, as means over directions: Ca +2.52 (principal values +2.30, +2.32 and +2.95), Ti +4.27 (principal values +3.52, +4.32 and +4.98), N1 −2.99 (principal values −4.75, −2.22 and −1.99), N2 −3.81 (principal values −5.08, −4.63 and −1.72).", "Where the gap without exact exchange is narrow or closed, as it is here, HSE06's electronic permittivity can be far off.", "The remaining notes are on the crystal's structure and ground state.", "At its size, the gap in r²SCAN is typically 20 to 40% too narrow, by our tests, and can be under half the real one."]}, "run_times": {"this_property": ["HSE06 single point (8 atoms, 72 k-points): 10 s on 16 vCPUs (AMD EPYC).", "HSE06 DFPT permittivity and Born charges with their ground state (8 atoms, 72 k-points): 6.2 min on 16 vCPUs (AMD EPYC).", "Together these used 1.7 vCPU-hours."]}}